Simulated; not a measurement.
{"formula": "Ti4MoCu", "space_group": "P4/mmm", "property": "electric field gradients and quadrupole couplings", "method": {"name": "r²SCAN", "program": "dft", "known_error": "In our tests on 74 crystals, none a known magnet or with a U, 83 quadrupole couplings lay typically 10% from the measured ones, but small ones can be far off, and in four salts with nearly degenerate d orbitals Fe's Mössbauer splittings were mostly 1.6 to 3 times too large."}, "notes": ["The gradients are for atoms at rest. Vzz is the tensor's principal value of largest size. A coupling is the size of eQVzz/h, for the isotope's tabulated quadrupole moment Q (Stone, IAEA, INDC(NDS)-0833, 2021). A site's number counts its element's sites in the structure's order.", "The gradients are those of the magnetic state, whose order, uneven filling of the orbitals or slight distortion can give a site a gradient or an asymmetry that the structure's symmetry forbids. Where it makes a site's atoms differ, the largest is given. An NQR line leaves out the hyperfine field of that order, which would split it."], "caution": "Some of these results are doubtful; see the notes after them.", "structure": {"cell": {"a": 3.154, "c": 9.482}, "sites": [["Ti", "2g", 0, 0, 0.3422], ["Ti", "2h", 0.5, 0.5, 0.1579], ["Mo", "1a", 0, 0, 0], ["Cu", "1d", 0.5, 0.5, 0.5]], "relaxed_in": "r²SCAN", "starting_structure": "a calculated one from the Alexandria database"}, "values": {"sites": {"Ti1": {"Vzz_1e21_V_per_m2": 1.14, "asymmetry": 0.0, "isotope": "49Ti", "quadrupole_coupling_size_MHz": 6.8, "highest_NQR_line_MHz": 1.46}, "Ti2": {"Vzz_1e21_V_per_m2": 1.76, "asymmetry": 0.0, "isotope": "49Ti", "quadrupole_coupling_size_MHz": 10.5, "highest_NQR_line_MHz": 2.25}, "Mo": {"Vzz_1e21_V_per_m2": 3.81, "asymmetry": 0.0, "isotope": "95Mo", "quadrupole_coupling_size_MHz": 2.03, "highest_NQR_line_MHz": 0.608}, "Cu": {"Vzz_1e21_V_per_m2": -2.59, "asymmetry": 0.0, "Vzz_axis": "along c", "isotope": "63Cu", "quadrupole_coupling_size_MHz": 13.8, "highest_NQR_line_MHz": 6.89}}}, "ground_state": {"method": "r²SCAN", "program": "dft", "energy_above_hull_meV_per_atom": 81, "magnetic_order": "ferromagnetic", "kind_of_order_is_decided_in_this_method": false}, "notes_on_the_results": {"notes": ["By Löwdin's projections, Cu's d orbitals hold 9.65 electrons, and dxy + dx²−y² − (dxz + dyz)/2 − dz² is +0.02, with z along the axis of Vzz. These counts move charge from anions to cations, so they compare only between sites with like neighbours, and to about 0.03 electron. A positive imbalance makes Vzz more positive, but uneven p orbitals, which aren't counted, often outweigh it.", "At Ti1, Ti2 and Mo, a coarser mesh of k-points may change the gradient by up to a quarter, or by 0.04 × 10²¹ V/m² where it is small.", "The remaining notes are on the crystal's structure and ground state.", "The magnetic order is undecided, since the lowest states are too close to rank with confidence. DFT often gives a metal weak moments that the real one lacks, so this one's may not be real."]}, "run_times": {"this_property": ["r²SCAN single point with electric field gradients, 2 runs (6 atoms, spin-polarised): 28 s (1,960 k-points) and 39 s (3,888 k-points) on 16 vCPUs.", "r²SCAN single point (6 atoms, 968 k-points, spin-polarised): 43 s on 4 vCPUs (AMD EPYC).", "Together these used 21 vCPU-minutes."]}}